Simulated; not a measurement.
{"material": "Pm-3m MgPd(100) on P4₁32 Mo₃Al₂C(100)", "family": "joints between two conductors", "design": {"substrate": "Mo3Al2C", "film": "MgPd", "fit": 1}, "method": "One abrupt interface between two stoichiometric slabs in vacuum, at 0 K, with the film strained to the substrate. Indices are on the axes of each space group's standard setting. Each crystal was relaxed beforehand in r²SCAN+rVV10 in VASP. The learned potential PET-MAD ranked its faces and endings, and with D3 chose the arrangement, and but for magnetic metals and some other magnets set the film's thinning and inner displacements and each slab's far face, which DFT holds as they are. r²SCAN+rVV10 in our DFT code (PAW, 480 eV, dipole correction) relaxed up to 6 Å on each side of the interface, and the same atoms of each slab alone, for up to three pairs of endings. The values are those of the pair with the highest work of separation less the cost of its two cuts, which is the potential's less what the bare slabs gain in DFT.", "check_against_measurements": {"summary": "The works were compared with published values for 30 pairs. The 6 pairs of solid elements, whose values rest on estimated surface energies, were 0.27 J/m² off (root mean square), but the 24 of a metal on a carbide, nitride or boride, mostly measured as liquid drops and then raised by 28% (the median by which the solid metals' calculated surface energies exceed their liquids' measured surface tensions), were 1.3 J/m² too high on average, and their differences hardly beat predicting none (1.15 against 1.26 J/m²). The work functions of 41 faces, nearly all of elements, were 0.31 eV off, and 0.11 eV too low on average. Works between other compounds, and the distance, are unchecked. About a fifth of the library was added after this comparison: most of its magnets, ordered alloys and semimetals, every crystal of over 24 atoms, and those with Pr, Nd or a noble gas.", "properties": {"work of separation": {"bar": "missed, with an error in a change of 1.18 J/m², against a bar of 0.45 and 1.44 for predicting no change", "least_change_taken_as_resolved": "1.45 J/m²"}, "contact potential": {"bar": "missed, with an error in a change of 0.41 eV, against a bar of 0.30 and 0.82 for predicting no change", "least_change_taken_as_resolved": "0.45 eV"}}}, "warnings": ["Nothing tests whether the two crystals would react, or whether this interface could be grown. Other faces, endings or oxygen contents can give very different values."], "substrate": {"formula": "Mo3Al2C", "space_group": "P4_132", "lattice_lengths_A": [6.846, 6.846, 6.846], "face": "(100)", "cells_in_the_ending": 1, "outer_planes_before_relaxing": "MoC, MoAl at 0.5 Å, MoAl at 1.3 Å, MoC at 1.7 Å", "bare_work_function_eV": 4.47}, "film": {"formula": "MgPd", "space_group": "Pm-3m", "lattice_lengths_A": [3.142, 3.142, 3.142], "face": "(100)", "cells_in_the_ending": 1, "outer_planes_before_relaxing": "Pd, Mg at 1.6 Å", "note": "The lattice lengths are the unstrained crystal's, and the bare levels the strained film's.", "bare_work_function_eV": 4.68}, "fit": "5 cells of MgPd(100) on 1 of Mo₃Al₂C(100), with [02-1] along [010], in 46.9 Å² and 82 atoms; the film is strained by −2.6% and −2.6% in the plane and +4.4% along its normal", "values": {"work_of_separation_J_per_m2": 4.15, "shortest_distance_across_A": 2.04, "contact_potential_eV": 0.21}, "standard_errors": {"work_of_separation_J_per_m2": 0.08, "contact_potential_eV": 0.07, "shortest_distance_across_A": 0.02}, "definitions": {"work_of_separation_J_per_m2": "The energy to part the interface into two relaxed slabs, with the film still strained.", "shortest_distance_across_A": "The shortest distance between an atom of the substrate and one of the film.", "contact_potential_eV": "The film's work function less the substrate's, on the bare faces that join.", "standard_errors": "Rough allowances for tied endings, a field in a slab, charge in r²SCAN's bands or a semimetal's gap on the k-mesh. They aren't statistical, and leave out the method's own error."}, "search": ["the learned potential PET-MAD, with D3's dispersion, relaxed 96 placings of 6 pairs of endings, and has a work of separation of 4.38 J/m² for this one", "Mo₃Al₂C ends, before relaxing and in one cell of its face, in MoC, MoAl at 0.5 Å, MoAl at 1.3 Å, MoC at 1.7 Å", "MgPd ends, before relaxing and in one cell of its face, in Pd, Mg at 1.6 Å"], "other_endings": ["in the same DFT with Mo₃Al₂C ending in MoAl, MoC at 0.5 Å, MoAl at 1.0 Å, MoAl at 1.8 Å, which ranks 0.05 J/m² behind: contact potential +0.36 eV and work of separation 4.00 J/m² (its joined cell's furthest atom, of Pd, moved 1.03 Å)", "in the same DFT with Mo₃Al₂C ending in MoAl, MoAl at 0.9 Å, MoC at 1.3 Å, MoAl at 1.8 Å, which ranks 0.25 J/m² behind: contact potential +0.34 eV and work of separation 3.89 J/m² (its joined cell's furthest atom, of Al, moved 0.65 Å)", "another pair of endings ties with the first, in this ranking or in the potential's alone, so its values could have come first"], "bonding": "shortest distance across 2.04 Å (Pd–C, the film's atom first); contacts within 1.17 times their covalent radii and 0.7 Å of both atoms' shortest: Pd–C 6.4 per nm² at 2.04–2.28 Å, Pd–Al 17.1 per nm² at 2.50–2.67 Å, Pd–Mo 21.3 per nm² at 2.73–2.91 Å, Mg–Al 2.1 per nm² at 2.98 Å, Mg–Mo 4.3 per nm² at 3.13–3.31 Å", "structure": {"cell_A": [[6.846, 0.0, 0.0], [0.0, 6.846, 0.0], [0.0, 0.0, 38.4]], "symbols": "Al Mo Mo Al Mo C Al Mo Mo Al Mo C Al Mo Mo Al Mo C Al Mo Mo Al Mo C Al Mo Mo Al Mo C Al Mo Mo Al Mo C Al Mo Mo Al Mo C Mg Pd Mg Pd Mg Pd Mg Pd Mg Pd Mg Pd Mg Pd Mg Pd Mg Pd Mg Pd Mg Pd Mg Pd Mg Pd Mg Pd Mg Pd Mg Pd Mg Pd Mg Pd Mg Pd Mg Pd", "substrate_atoms": 42, "positions_from_the_learned_potential_A": [[2.29, 1.86, 7.25], [6.74, 0.86, 7.59], [0.25, 4.29, 8.08], [4.65, 5.84, 7.94], [1.99, 6.47, 8.73], [5.95, 2.66, 8.35], [2.98, 3.89, 8.74], [4.39, 1.46, 9.06], [0.74, 2.01, 9.73], [6.35, 6.33, 9.83], [5.47, 3.73, 10.21], [2.57, 0.93, 10.17], [1.28, 4.64, 10.6], [3.78, 6.05, 10.76], [3.1, 2.55, 11.38], [5.6, 1.24, 11.53], [1.38, 0.32, 11.91], [4.26, 4.28, 11.89], [0.45, 2.96, 12.32], [5.95, 5.47, 12.47], [2.57, 4.8, 13.09], [3.88, 0.46, 13.21], [4.8, 3.11, 13.62], [0.86, 5.99, 13.6], [2.18, 2.17, 14.01], [6.52, 0.83, 14.13], [0.34, 4.3, 14.79], [4.67, 5.6, 14.93], [2.04, 6.56, 15.31], [6.01, 2.57, 15.26], [2.89, 3.94, 15.72], [4.38, 1.36, 15.88], [0.8, 2.03, 16.5], [6.39, 6.38, 16.65], [5.4, 3.77, 16.89], [2.64, 0.95, 16.93], [1.17, 4.54, 17.58], [3.7, 5.94, 17.54], [3.2, 2.61, 18.05], [5.65, 1.25, 18.46], [1.46, 0.27, 18.41], [4.31, 4.4, 18.66], [4.36, 5.32, 31.15], [3.68, 0.53, 29.62], [4.36, 5.33, 27.95], [3.68, 0.53, 26.33], [4.36, 5.32, 24.7], [3.7, 0.57, 23.06], [4.42, 5.36, 21.54], [3.75, 0.54, 19.98], [5.73, 1.22, 31.15], [5.05, 3.27, 29.62], [5.73, 1.22, 27.95], [5.05, 3.27, 26.33], [5.71, 1.23, 24.73], [5.03, 3.23, 23.05], [5.9, 1.14, 21.43], [4.93, 3.17, 20.14], [1.62, 6.69, 31.15], [0.94, 1.9, 29.62], [1.62, 6.7, 27.95], [0.94, 1.9, 26.33], [1.66, 6.69, 24.72], [0.93, 1.9, 23.17], [1.6, 6.68, 21.49], [0.67, 2.72, 19.3], [2.99, 2.58, 31.15], [2.31, 4.64, 29.62], [2.99, 2.59, 27.95], [2.31, 4.64, 26.33], [3.0, 2.59, 24.71], [2.31, 4.62, 23.09], [2.74, 2.56, 21.36], [2.46, 4.84, 19.82], [0.25, 3.95, 31.15], [6.42, 6.01, 29.62], [0.25, 3.96, 27.95], [6.42, 6.01, 26.33], [0.24, 3.96, 24.72], [6.43, 6.04, 23.19], [0.24, 4.07, 21.51], [6.16, 5.56, 19.16]], "relaxed_positions_A": [[2.29, 1.86, 7.25], [6.74, 0.86, 7.59], [0.25, 4.29, 8.08], [4.65, 5.84, 7.94], [1.99, 6.47, 8.73], [5.95, 2.66, 8.35], [2.98, 3.89, 8.74], [4.39, 1.46, 9.06], [0.74, 2.01, 9.73], [6.35, 6.33, 9.83], [5.47, 3.73, 10.21], [2.57, 0.93, 10.17], [1.28, 4.64, 10.6], [3.78, 6.05, 10.76], [3.1, 2.55, 11.38], [5.6, 1.24, 11.53], [1.38, 0.32, 11.91], [4.26, 4.28, 11.89], [0.45, 2.96, 12.32], [5.95, 5.47, 12.47], [2.57, 4.8, 13.09], [3.88, 0.46, 13.21], [4.78, 3.12, 13.64], [0.87, 6.01, 13.62], [2.19, 2.18, 14.02], [6.51, 0.86, 14.14], [0.37, 4.27, 14.79], [4.66, 5.61, 14.96], [2.01, 6.56, 15.35], [6.01, 2.59, 15.29], [2.89, 3.94, 15.74], [4.34, 1.39, 15.89], [0.82, 2.04, 16.5], [6.38, 6.37, 16.66], [5.4, 3.74, 16.94], [2.64, 0.94, 17.0], [1.18, 4.57, 17.62], [3.68, 5.92, 17.56], [3.15, 2.65, 18.13], [5.64, 1.26, 18.49], [1.46, 0.3, 18.5], [4.33, 4.38, 18.68], [4.37, 5.32, 31.33], [3.69, 0.53, 29.79], [4.37, 5.33, 28.12], [3.69, 0.53, 26.51], [4.37, 5.32, 24.81], [3.72, 0.58, 23.15], [4.42, 5.35, 21.62], [3.76, 0.51, 20.01], [5.74, 1.22, 31.33], [5.06, 3.27, 29.79], [5.74, 1.22, 28.12], [5.06, 3.27, 26.51], [5.73, 1.22, 24.85], [5.05, 3.22, 23.14], [5.93, 1.12, 21.45], [4.91, 3.17, 20.21], [1.63, 6.69, 31.33], [0.95, 1.9, 29.79], [1.63, 6.7, 28.12], [0.95, 1.9, 26.51], [1.67, 6.69, 24.83], [0.93, 1.9, 23.24], [1.64, 6.67, 21.58], [0.62, 2.78, 19.29], [3.0, 2.58, 31.33], [2.32, 4.64, 29.79], [3.0, 2.59, 28.12], [2.32, 4.64, 26.51], [3.0, 2.59, 24.82], [2.32, 4.61, 23.18], [2.74, 2.55, 21.4], [2.46, 4.86, 19.9], [0.26, 3.95, 31.33], [6.43, 6.01, 29.79], [0.26, 3.96, 28.12], [6.43, 6.01, 26.51], [0.25, 3.96, 24.83], [6.44, 6.04, 23.27], [0.25, 4.09, 21.54], [6.12, 5.6, 19.19]], "largest_force_eV_per_A": 0.063}, "run_times": ["structure search with the learned potential PET-MAD and D3 (82 atoms): 208 s on 16 vCPUs (AMD EPYC).", "r²SCAN+rVV10 relaxation of a slab in our DFT code, 7 runs (40 to 82 atoms): 29 to 154 s each on 16 vCPUs (AMD EPYC, Intel Xeon).", "r²SCAN+rVV10 single point of a slab in our DFT code, 7 runs (40 to 82 atoms): 37 to 179 s each on 16 vCPUs (AMD EPYC, Intel Xeon)."]}